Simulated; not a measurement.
{"formula": "ZrNiIn", "space_group": "Pmma", "property": "electric field gradients and quadrupole couplings", "method": {"name": "r²SCAN", "program": "our DFT code", "known_error": "In our tests on 74 crystals, 83 quadrupole couplings of various elements lay typically 10% from the measured ones, and within 25% four times in five, though small ones can be far off."}, "notes": ["The gradients are for atoms at rest. Vzz is the tensor's principal value of largest size. A coupling is the size of eQVzz/h, for the isotope's tabulated quadrupole moment Q (Stone, IAEA, INDC(NDS)-0833, 2021). A site's number counts its element's sites in the structure's order.", "Spin–orbit coupling is left out, which can move the gradients at and beside In. In our tests it moved some heavy elements' by next to nothing, and Bi's in Bi₂Se₃ by over half."], "caution": "Some of these results are doubtful; see the notes after them.", "values": {"sites": {"Zr1": {"Vzz_1e21_V_per_m2": 3.63, "asymmetry": 0.09, "isotope": "91Zr", "quadrupole_coupling_size_MHz": 15.5, "highest_NQR_line_MHz": 4.63}, "Zr2": {"Vzz_1e21_V_per_m2": 4.75, "asymmetry": 0.07, "isotope": "91Zr", "quadrupole_coupling_size_MHz": 20.2, "highest_NQR_line_MHz": 6.06}, "Ni1": {"Vzz_1e21_V_per_m2": 2.35, "asymmetry": 0.79, "isotope": "61Ni", "quadrupole_coupling_size_MHz": 9.19, "highest_NQR_line_MHz": 5.05}, "Ni2": {"Vzz_1e21_V_per_m2": 4.97, "asymmetry": 0.76, "isotope": "61Ni", "quadrupole_coupling_size_MHz": 19.5, "highest_NQR_line_MHz": 10.6}, "In1": {"Vzz_1e21_V_per_m2": 5.61, "asymmetry": 0.62, "Vzz_axis": "along b", "isotope": "115In", "quadrupole_coupling_size_MHz": 105, "highest_NQR_line_MHz": 16.9}, "In2": {"Vzz_1e21_V_per_m2": -7.07, "asymmetry": 0.08, "Vzz_axis": "towards a neighbouring Ni", "isotope": "115In", "quadrupole_coupling_size_MHz": 132, "highest_NQR_line_MHz": 22.0}}}, "structure": {"cell": {"a": 12.683, "b": 3.449, "c": 7.34}, "sites": [["Zr", "2e", 0.25, 0, 0.1636], ["Zr", "4i", 0.0486, 0, 0.7912], ["Ni", "2e", 0.25, 0, 0.5582], ["Ni", "4j", 0.0905, 0.5, 0.0664], ["In", "2f", 0.25, 0.5, 0.8246], ["In", "4j", 0.1135, 0.5, 0.433]], "relaxed_in": "r²SCAN", "starting_structure": "a calculated one from the Alexandria database"}, "ground_state": {"method": "r²SCAN", "program": "our DFT code", "energy_above_hull_meV_per_atom": 0, "magnetic_order": "none"}, "notes_on_the_results": {"notes": ["By Löwdin's projections, In1's p orbital along the axis of Vzz holds 0.81 electrons, and the two across it 0.90 each on average; In2's p orbital along the axis of Vzz holds 0.91 electrons, and the two across it 0.80 each on average. These counts move charge from anions to cations, so they compare only between sites with like neighbours, and to about 0.03 electron. In our tests an imbalance of under 0.2 electron followed the gradient poorly.", "The gradient at Ni1 and Ni2 is less sure than the known error says. In our repeats of gradients over 0.3 × 10²¹ V/m² that passed our other checks, our DFT code's and VASP's sizes differed by over a quarter at 17 of 48 sites of Ni and 12 of 44 of Ir, against 4% of all others.", "At Zr1, Zr2, Ni1 and Ni2, a coarser mesh of k-points may change the gradient by up to a quarter, or by 0.04 × 10²¹ V/m² where it is small."]}, "run_times": {"this_property": ["Our DFT code, r²SCAN single point with electric field gradients, 2 runs (18 atoms): 21 s (270 k-points) and 30 s (600 k-points) on 16 vCPUs (AMD EPYC).", "Our DFT code, r²SCAN single point (18 atoms, 270 k-points): 18 s on 16 vCPUs (AMD EPYC).", "Together these used 18 vCPU-minutes."]}}